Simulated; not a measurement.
{"formula": "GeO", "space_group": "Pbcm", "property": "Seebeck coefficient against doping and temperature", "of": {"carriers": "electrons"}, "method": {"name": "Boltzmann equation at a constant relaxation time, on HSE06's bands with spin–orbit coupling, as our own script fitted them to its levels and r²SCAN's", "program": "The DFT code and BoltzTraP2 26.3.1", "known_error": "In our only tests with gaps over 1 eV in r²SCAN, on three oxides and TiCoSb, whose gaps reach 2.2 eV, it fell short of all 14 measured coefficients, typically by a third."}, "notes": ["BoltzTraP2 interpolated the bands from 353 k-points that symmetry leaves distinct, and misses further points near the edges by about 1 meV.", "Each mass is that of one parabolic band with as many electrons and the same conductivity or Seebeck coefficient.", "The values without an axis are for grains of all orientations side by side.", "While one sign of carrier conducts, the coefficient depends on how the relaxation time changes with energy, and not on its length. The second set of values has scattering in proportion to the density of states, which in doped crystals missed measurements by more, nearly always falling short, and sometimes had the wrong sign.", "The highest power factor is sought among the dopings of 10¹⁷ to 10²¹ per cm³ that give the coefficient the carriers' own sign, and leave the Fermi level within 0.5 eV of the gap.", "Doping only moves the Fermi level in the static crystal's bands, which is crude at 10²¹ per cm³. Phonon drag and polarons are left out, and whether the crystal can be so doped or so heated isn't calculated.", "The remaining notes are on the crystal's structure and ground state.", "The gap in r²SCAN+rVV10 is typically 20 to 30% too narrow, by our tests."], "caution": "The crystal's structure or ground state is in some doubt; see the notes after the results.", "values": {"net_doping_per_cm3": [1e+18, 1e+19, 1e+20, 1e+21], "seebeck_coefficient_microvolt_per_K": {"300 K": [-524, -328, -147, -46], "600 K": [-618, -421, -230, -87], "900 K": [-678, -480, -286, -122]}, "seebeck_coefficient_with_scattering_by_density_of_states_microvolt_per_K": {"300 K": [-472, -278, -108, -14], "600 K": [-562, -365, -176, -35], "900 K": [-613, -415, -222, -58]}, "seebeck_coefficient_by_axis_microvolt_per_K": {"a": {"300 K": [-525, -329, -148, -49], "600 K": [-621, -423, -233, -94], "900 K": [-685, -487, -294, -135]}, "b": {"300 K": [-523, -327, -148, -46], "600 K": [-618, -420, -230, -89], "900 K": [-679, -482, -288, -128]}, "c": {"300 K": [-524, -328, -147, -45], "600 K": [-617, -419, -228, -82], "900 K": [-673, -475, -280, -112]}}, "conductivity_over_relaxation_time_1e18_per_ohm_m_s": {"300 K": [0.058, 0.58, 5.7, 51], "600 K": [0.056, 0.55, 5.5, 49], "900 K": [0.052, 0.52, 5.2, 46]}, "conductivity_over_relaxation_time_by_axis_1e18_per_ohm_m_s": {"a": {"300 K": [0.047, 0.47, 4.6, 42], "600 K": [0.045, 0.45, 4.5, 42], "900 K": [0.044, 0.44, 4.3, 41]}, "b": {"300 K": [0.041, 0.4, 4.0, 35], "600 K": [0.039, 0.39, 3.8, 34], "900 K": [0.037, 0.36, 3.6, 33]}, "c": {"300 K": [0.087, 0.87, 8.5, 75], "600 K": [0.083, 0.83, 8.2, 72], "900 K": [0.077, 0.77, 7.6, 66]}}, "fermi_level_above_the_conduction_band_bottom_eV": {"300 K": [-0.09, -0.03, 0.05, 0.26], "600 K": [-0.24, -0.12, 0.01, 0.24], "900 K": [-0.41, -0.23, -0.04, 0.22]}, "conductivity_mass_in_electron_masses": {"300 K": [0.49, 0.49, 0.49, 0.55], "600 K": [0.51, 0.51, 0.51, 0.57], "900 K": [0.54, 0.54, 0.54, 0.61]}, "seebeck_mass_in_electron_masses": {"300 K": [1.3, 1.3, 1.3, 1.5], "600 K": [1.3, 1.3, 1.3, 1.5], "900 K": [1.4, 1.4, 1.4, 1.5]}, "highest_power_factor_over_relaxation_time_1e10_W_per_m_K2_s": {"300 K": 12, "600 K": 38, "900 K": 70}, "doping_at_that_power_factor_per_cm3": {"300 K": 1e+20, "600 K": 7e+20, "900 K": 9e+20}, "seebeck_coefficient_at_that_power_factor_microvolt_per_K": {"300 K": -129, "600 K": -102, "900 K": -129}, "gap_of_these_bands_eV": 3.09}, "structure": {"cell": {"a": 5.424, "b": 5.008, "c": 4.371}, "sites": [["Ge", "4d", 0.2164, 0.0269, 0.25], ["O", "4d", 0.1161, 0.3957, 0.25]], "relaxed_in": "r²SCAN+rVV10", "starting_structure": "a guess, made by putting other elements into another crystal's structure, and relaxing or resizing it with learned potentials"}, "ground_state": {"method": "r²SCAN+rVV10", "program": "dft", "energy_above_hull_meV_per_atom": 278, "magnetic_order": "none"}, "notes_on_the_results": {"notes": ["The bands are r²SCAN's, corrected by a fit to HSE06's own levels at 59 k-points. Near the edges the fit misses a point that is left out of it by about 2 meV, on average.", "The bands have a gap of 3.09 eV, against a gap of 2.53 eV in r²SCAN with spin–orbit coupling.", "Within 0.3 eV of their bottom, the conduction bands have minima at a point near k = (0.5, 0.44, 0.35) (4 valleys) and at a point near k = (0.25, 0, 0) (2 valleys, 0.24 eV higher). Here k is in the reciprocal axes of the conventional cell. Valleys with a barrier of under 15 meV between them count as one.", "The remaining notes are on the crystal's structure and ground state.", "Another structure of this formula, one built by analogy with a form of PbO, in space group Pca2_1, lies 108 meV per atom below the crystal."]}, "run_times": {"this_property": ["r²SCAN single point, 2 runs (8 atoms): 4 s (72 k-points) and 8 s (300 k-points) on 4 vCPUs (AMD EPYC).", "r²SCAN single point with band energies, 3 runs (8 atoms, 72 k-points): from 4 s (bands at 24 k-points) to 9 s (bands at 115 k-points) on 4 vCPUs (AMD EPYC), summing to 19 s.", "r²SCAN+SOC single point with band energies, 5 runs (8 atoms, 72 k-points): from 7 s (bands at 94 k-points) to 13 s (bands at 93 k-points) on 16 vCPUs (AMD EPYC), summing to 52 s.", "r²SCAN+SOC single point with band energies, 2 runs (8 atoms, 72 k-points): 11 s (bands at 12 k-points) and 14 s (bands at 18 k-points) on 4 vCPUs (AMD EPYC).", "Gaussian-process model of a hybrid's correction to the bands, 3 runs: 1 s each on 4 vCPUs (AMD EPYC), summing to 3 s.", "HSE06+SOC single point with band energies, 2 runs (8 atoms, 36 k-points, light settings): 41 s (bands at 20 k-points) and 42 s (bands at 27 k-points) on 16 vCPUs (AMD EPYC).", "BoltzTraP2, band interpolation and Boltzmann transport (8 atoms, 7 bands, 353 irreducible k-points): 5 s on 4 vCPUs (AMD EPYC).", "BoltzTraP2, band interpolation and search for valleys (8 atoms, 7 bands, 353 irreducible k-points): 3 s on 4 vCPUs (AMD EPYC).", "Together these used 40 vCPU-minutes."]}}